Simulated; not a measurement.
{"formula": "Ga7AlO12", "space_group": "P-1", "property": "point defect", "of": {"defect": "interstitial H"}, "method": {"name": "HSE06 supercell at one k-point, with the atoms held where r²SCAN left them after a search in PBEsol, and corrected for its size", "program": "VASP 6.6.1, with our DFT code for the band gap and the permittivities, and pydefect 0.10.1 for the correction", "known_error": "Hydrogen's levels were 0.09 eV from measured ones on average in eight semiconductors, though in wide gaps it came out deep where a shallow state is also seen."}, "notes": ["Charges from +1 to −1 were calculated, in a supercell of 120 atoms whose images lie 9.7 Å apart. There, at one mean-value k-point, away from Γ, VASP relaxed eleven defect structures with PBEsol, and then, with r²SCAN, the best at each charge that the defect held. A relaxation stops, often at its first step in the second functional, once it is predicted to gain under 4 meV more in the first or 8 meV in the second, and that gain is counted. One that runs out of steps may have up to 50 meV left. The size correction (after Kumagai and Oba) uses a static permittivity of 9.6 to 12.1 by axis.", "Only its likeliest places were calculated, so a lower one may have been missed. Only the nearest neighbours are listed, so longer bonds may be left out.", "The remaining notes are on the crystal's structure and ground state.", "The gap in r²SCAN is typically 20 to 30% too narrow, by our tests."], "caution": "Some of these results are doubtful; see the notes after them.", "values": {"host_band_gap_eV": 4.38, "stable_charges": [1, -1], "further_charges_may_be_stable": true, "transition_levels": [{"charges": "+1/-1", "above_valence_band_eV": 4.31, "below_conduction_band_eV": 0.06}]}, "structure": {"cell": {"a": 7.48, "b": 7.593, "c": 8.363, "alpha": 72.73, "beta": 75.3, "gamma": 67.4}, "sites": [["Ga", "2i", 0.0273, 0.291, 0.2881], ["Ga", "2i", 0.0935, 0.0899, 0.7048], ["Ga", "2i", 0.1635, 0.6586, 0.0444], ["Ga", "2i", 0.2259, 0.4576, 0.4614], ["Ga", "2i", 0.2768, 0.0415, 0.0368], ["Ga", "2i", 0.3427, 0.8434, 0.4545], ["Ga", "2i", 0.4102, 0.4113, 0.7969], ["Al", "2i", 0.4709, 0.21, 0.2102], ["O", "2i", 0.0376, 0.3103, 0.5267], ["O", "2i", 0.0516, 0.276, 0.0557], ["O", "2i", 0.1235, 0.8831, 0.618], ["O", "2i", 0.1249, 0.8677, 0.1315], ["O", "2i", 0.197, 0.4721, 0.6954], ["O", "2i", 0.2207, 0.4358, 0.2195], ["O", "2i", 0.2924, 0.0622, 0.2753], ["O", "2i", 0.3099, 0.0189, 0.8047], ["O", "2i", 0.3752, 0.6338, 0.3697], ["O", "2i", 0.3802, 0.6229, 0.878], ["O", "2i", 0.4496, 0.2231, 0.4359], ["O", "2i", 0.4619, 0.1936, 0.9779]], "relaxed_in": "r²SCAN", "starting_structure": "an ordered model of a disordered alloy, made by putting other elements into a structure from the Materials Project or the Crystallography Open Database and relaxing it with the learned potential PET-OMat"}, "ground_state": {"method": "r²SCAN", "program": "our DFT code", "energy_above_hull_meV_per_atom": 2, "magnetic_order": "none"}, "notes_on_the_results": {"notes": ["VASP then ran HSE06 on two of the defect's structures and on the perfect cell, with the atoms held. Those are the states that were stable in r²SCAN or might become so, and the hybrid hasn't tested any other charge. The valence-band top is the perfect cell's highest level, moved by r²SCAN's step from its k-point to the true top, and the gap of 4.4 eV is HSE06's by our DFT code.", "As the Fermi level rises through the gap, the defect's charge goes from +1 to −1. (+1/−1) lies 4.31 eV above the valence-band top and 0.06 eV below the conduction-band bottom. It takes more than one electron at once, but there the charge 0 lies 0.03 eV higher by a hydrogen-like estimate, so near that a negative U isn't shown.", "Counting from the valence-band top, the study from r²SCAN's energies, in the same gap, has (+1/−1) at 4.21 eV.", "At a charge of +1, it has 1 O at 0.97 Å. At a charge of −1, it has 2 Ga at 1.64 Å.", "The level (+1/−1) lies so near the conduction-band bottom that the charge −1 may not be stable. HSE06 often makes so wide a gap too narrow, by a few tenths of an eV or, in the widest, by over 2 eV, so levels may lie further from one edge or both than is given, and one just inside the true gap may be missed."]}, "run_times": {"this_property": ["Our DFT code, r²SCAN single point (40 atoms, 3×3×3 k-mesh): 16 s on 4 vCPUs (AMD EPYC 9R45).", "Our DFT code, HSE06 single point with band energies (40 atoms, 18 k-points, bands at 1 k-point): 4.1 min on 16 vCPUs (AMD EPYC).", "Our DFT code, r²SCAN single point with band energies (40 atoms, 48 k-points, bands at 4 k-points): 19 s on 16 vCPUs (AMD EPYC).", "Our DFT code, r²SCAN DFPT Γ-point phonons, permittivity and Born charges with their ground state (40 atoms, 3×3×3 k-mesh, further k-points of its own for the field's response): 4.3 min on 16 vCPUs (AMD EPYC).", "pydefect, finite-size charge corrections, 13 runs: 2 to 3 s each on 4 vCPUs, summing to 29 s.", "Its runs, timed or not, include those on the perfect crystal, and the semilocal search for the defect's structures."]}}